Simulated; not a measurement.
{"formula": "Cr5B3", "space_group": "I4/mcm", "property": "dilute substitutional solute", "of": {"solute": "Cu"}, "method": {"name": "r²SCAN supercell, relaxed in a fixed cell and corrected for its strain", "program": "dft", "known_error": "In pure non-magnetic metals, plain r²SCAN missed 22 measured heats of solution by 0.13 eV on average and up to 0.5, 32 changes of volume by 0.6 Å³ and up to 3.8, with transition metals' the worst, and 18 bindings with a vacancy by 0.07 eV and up to 0.2, and all three heats at saturation were 0.3 to 0.7 eV too high; no compound was checked."}, "notes": ["One atom of Cu took the place of one of Cr or B in a supercell of 80 atoms that repeats every 9.9 Å, and the atoms were relaxed in the fixed cell. Each of four unlike sites was calculated.", "An element's sites are numbered in the order in which the structure lists them.", "The remaining notes are on the crystal's structure and ground state.", "r²SCAN puts the magnetic metals Cr, Fe and Co too low in energy beside many of their compounds, so one that has been made can seem unstable, most of all where that element is among its competing phases."], "structure": {"cell": {"a": 5.41, "c": 9.862}, "sites": [["Cr", "4c", 0, 0, 0], ["Cr", "16l", 0.1714, 0.6714, 0.1459], ["B", "4a", 0, 0, 0.25], ["B", "8h", 0.3819, 0.8819, 0]], "relaxed_in": "r²SCAN", "starting_structure": "a calculated one from the Materials Project"}, "values": {"heat_of_solution_from_its_element_eV": null, "heat_of_solution_at_saturation_eV": null, "change_of_volume_Å3_per_solute_atom": null}, "ground_state": {"method": "r²SCAN", "program": "dft", "energy_above_hull_meV_per_atom": 39, "magnetic_order": "none"}, "notes_on_the_results": {"notes": ["With the Cu on Cr2, a check fails. It seems to shift the Fermi level of so small a supercell, which can make its energy far too high. It changes the moments of atoms over 5.0 Å away by up to 0.6 μB, so the supercell has left the crystal's magnetic state. So the numbers below are only as calculated, and none counts as a value.", "Its heat of solution on Cr1 is 1.11 eV, counted from fcc Cu (space group Fm-3m). By these energies the host lies above a mixture of other phases, and so can't grow in equilibrium. The conditions that those would set stand in for its growth, with a chemical potential, counted from the element at 0 K, of 0.00 eV for Cr. The heat would be 1.35 eV on Cr2, 1.54 eV on B1 and 3.19 eV on B2. None of the compounds of Cu that were calculated would form first in that growth, so the heat at saturation is the same. The higher the heat at saturation, the less dissolves. The host lies 39 meV per atom above its competing phases of other formulas, and is taken as level with them for the chemical potentials, which is a convention: setting them by the host and some of those phases could move a heat by many times that much.", "With the Cu on Cr1, relaxing moves the nearest atoms: 6 B by 0.01 Å outwards on average; 8 Cr by 0.04 Å outwards. The Cu stays on the site, and as nearest neighbours has 6 B at 2.15 to 2.53 Å and 8 Cr at 2.51 Å. By the cell's stress and the host's bulk modulus, each atom of Cu would swell the crystal by 2.7 Å³, or 30% of a mean atom's volume. The Cu itself has next to no moment. The cell has a net moment of 2.02 μB. The host's largest moments, up to 0.76 μB, are on 8 Cr at 2.5 Å from the solute's site. The heat is that of this magnetic state, though a real metal may screen such moments, and the functional may overstate them.", "On B1 the Cu would change the volume by +9.8 Å³, and has 10 Cr at 2.36 to 2.49 Å.", "With the Cu on B2, a check fails. It seems to shift the Fermi level of so small a supercell, which can make its energy far too high. It changes the moments of atoms over 5.1 Å away by up to 0.6 μB, so the supercell has left the crystal's magnetic state. That bears only on a much dearer site's figure.", "No site between the atoms was calculated. Each cell was relaxed again after the Cu had been pushed 0.3 Å off its place, so that no symmetry could hold it. That gained no more than 0.02 eV. A lower form may still have been missed. Zero-point motion and the entropy of vibrations are left out."]}, "run_times": {"this_property": ["Choice of a supercell: 2 s on 16 vCPUs (AMD EPYC).", "r²SCAN single point (16 atoms, 960 k-points): 67 s on 16 vCPUs (AMD EPYC).", "r²SCAN single point, 10 runs: from 46 s (80 atoms, 3×3×3 k-mesh, spin-polarised) to 25 min (80 atoms, 192 k-points, spin-polarised) on 16 vCPUs (AMD EPYC), summing to 66 min.", "r²SCAN relaxation in a fixed cell, 16 runs (80 atoms, 3×3×3 k-mesh): from 19 s (5 steps) to 13 min (spin-polarised, 5 steps) on 16 vCPUs (AMD EPYC), summing to 53 min.", "Together these used 32 vCPU-hours.", "Its runs, timed or not, include those on the perfect crystal, but not any shared ones behind its elements' energies and its competing phases."]}}